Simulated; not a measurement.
{"formula": "CrTiSe4", "space_group": "P2/m", "property": "magnetic moments under pressure", "method": {"name": "r²SCAN+rVV10, from cells of slightly less and more volume with the shape and atoms relaxed, at 0 K", "program": "dft", "known_error": "In our tests of r²SCAN on three strongly magnetic metals, the net moment's fall with pressure was within 12% of the measured one in two of them, but three times too small in YFe₂, and in 29 crystals whose d ln m/d ln V was 1 or more, another meta-GGA found no magnetic order in half, and typically differed by a factor of two in the rest."}, "notes": ["Its molecules, chains or layers are only weakly bound to one another, so the modulus, and any slope per GPa, is rough.", "The remaining notes are on the crystal's structure and ground state.", "Without a U, r²SCAN+rVV10 can turn an insulating sulfide or selenide with moments into a metal, as r²SCAN did GaV₄S₈ in our tests, though most such metals had no gap in HSE06 either.", "r²SCAN+rVV10 can give a metal moments that are too large, or that the real one lacks, and can choose the wrong order."], "structure": {"cell": {"a": 5.997, "b": 3.54, "c": 5.967, "beta": 90.39}, "sites": [["Cr", "1a", 0, 0, 0], ["Ti", "1e", 0.5, 0.5, 0], ["Se", "2m", 0.3309, 0, 0.7446], ["Se", "2n", 0.1615, 0.5, 0.2491]], "relaxed_in": "r²SCAN+rVV10", "starting_structure": "a calculated one, made by putting other elements into a structure from the Materials Project or the Crystallography Open Database and relaxing it with the learned potential PET-OMat"}, "values": {"log_moment_slope_with_log_volume": 0.33, "hydrostatic_bulk_modulus_GPa": 37.4}, "ground_state": {"method": "r²SCAN+rVV10", "program": "dft", "energy_above_hull_meV_per_atom": 25, "magnetic_order": "ferromagnetic"}, "notes_on_the_results": {"notes": ["With 2% less and more volume (steps of 0.02 in ln V), and the shape and atoms relaxed, in the same magnetic order, the pressure changes by +0.83 and −0.67 GPa, which is a bulk modulus of 37.4 GPa. Each 1% of volume changes a by 0.12%, b by 0.15% and c by 0.72%, and the angles too.", "The integral of the spin density's size, which is 0.61 μB per atom, changes by −0.69% when squeezed and by +0.62% when stretched, so d ln m/d ln V is 0.33. The net moment changes by −0.001 and +0.002 μB per formula unit."]}, "run_times": {"this_property": ["r²SCAN+rVV10 relaxation in a fixed cell, 9 runs (6 atoms, 686 k-points, spin-polarised): from 18 s (1 step) to 53 s (4 steps) on 16 vCPUs (AMD EPYC), summing to 4.2 min."]}}